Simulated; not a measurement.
{"formula": "AgPbZnCl5", "space_group": "C2/c", "property": "Bader charges", "method": {"name": "r²SCAN+rVV10, with Bader's analysis of the density", "program": "our DFT code", "known_error": "In our tests on over 100 crystals, our DFT code's and VASP's mean charges of an element differed by 0.01 e in the median, and by about 0.3 e at most, in perchlorates, where our DFT code's match a calculation with all the electrons."}, "notes": ["A Bader charge is not an oxidation state: in a salt it's usually smaller, and in an alloy it also counts how the atoms share the space.", "Our own script averages the atoms' charges, and gives any maximum of the density on a bond between two like atoms of a non-metal or metalloid to those atoms.", "The values leave out spin–orbit coupling.", "The remaining notes are on the crystal's structure and ground state.", "r²SCAN+rVV10 puts Cu's and Ag's filled d levels too high, so such a compound's gap is typically 1 to 2 eV too narrow, and can close.", "With spin–orbit coupling a gap in r²SCAN+rVV10 is usually too narrow, so it needn't be nearer the real one than the gap without."], "structure": {"cell": {"a": 9.253, "b": 10.998, "c": 9.877, "beta": 118.45}, "sites": [["Ag", "4e", 0, 0.1049, 0.25], ["Pb", "4c", 0.25, 0.25, 0], ["Zn", "4e", 0, 0.4192, 0.25], ["Cl", "4e", 0, 0.8786, 0.25], ["Cl", "8f", 0.0308, 0.286, 0.4404], ["Cl", "8f", 0.2251, 0.4649, 0.826]], "relaxed_in": "r²SCAN+rVV10", "starting_structure": "a calculated one from the Alexandria database"}, "values": {"mean_charges_e": {"Ag": 0.63, "Pb": 1.35, "Zn": 1.17, "Cl": -0.63}, "mean_basin_volumes_Å3": {"Ag": 24.0, "Pb": 24.7, "Zn": 12.7, "Cl": 31.7}}, "ground_state": {"method": "r²SCAN+rVV10", "program": "our DFT code", "energy_above_hull_meV_per_atom": 75, "magnetic_order": "none"}, "run_times": {"this_property": ["Our DFT code, r²SCAN+rVV10 single point with Bader charges (16 atoms, 96 k-points): 19 s on 16 vCPUs (Intel Xeon)."]}}